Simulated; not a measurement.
{"formula": "CrSbTe4", "space_group": "C2/m", "property": "orbital make-up of the electronic states", "method": {"name": "r²SCAN+rVV10, with Löwdin's projections of the states", "program": "our DFT code", "known_error": "In our tests on 61 crystals, our DFT code and VASP agreed within 0.05 eV on a centre and 1 point on a share nine times in ten, but another choice of orbitals often changes a share by 10 to 60% of itself, and typically moves a centre by 0.1 eV, or by 0.3 for an early metal's d and 0.7 for a metal's p."}, "notes": ["Our DFT code projects the states on free atoms' orbitals, made orthogonal by Löwdin's method, and our own script averages over energy, so counts and shares are approximate.", "A shell's centre is the mean energy of the middle 80% of its filled states, over all its element's atoms, and its marks are the means around their 10% and 90% points. Its count includes its share of the bonds, so a formally empty shell has one too.", "Energies are from the Fermi level, and states are counted down to −17 eV. A shell may have gaps between its marks, so its centre is a mean and needn't be a level. Weight in a distant band can pull a mark far out, and the centre too.", "Densities of states are of both spins, and are converged to about 5%, except beside narrow peaks and in dips. Those at the Fermi level are averaged over about 0.1 eV, so beside a steep edge they take in its tail.", "The rest of the states lies in shells that aren't named, such as most elements' outer s, or in no orbital, as between the atoms. Most metals' empty p shells aren't projected on, so their neighbours' counts and shares take in part of that weight.", "These states are calculated without spin–orbit coupling, which would split Sb 5p and Te 5p.", "The remaining notes are on the crystal's structure and ground state.", "r²SCAN+rVV10 can give a metal moments that are too large, or that the real one lacks, and can choose the wrong order."], "structure": {"cell": {"a": 13.633, "b": 4.036, "c": 7.264, "beta": 119.93}, "sites": [["Cr", "2a", 0, 0, 0], ["Sb", "2d", 0, 0.5, 0.5], ["Te", "4i", 0.1409, 0, 0.8303], ["Te", "4i", 0.3727, 0, 0.7314]], "relaxed_in": "r²SCAN+rVV10", "starting_structure": "a calculated one from the Alexandria database"}, "values": {"filled_shells": {"Cr 3d": {"electrons_per_atom": 4.9, "centre_eV": -2.01, "lower_mark_eV": -3.9, "upper_mark_eV": -1.0}, "Sb 5s": {"electrons_per_atom": 1.8, "centre_eV": -9.33, "lower_mark_eV": -12.8, "upper_mark_eV": -3.5}, "Sb 5p": {"electrons_per_atom": 2.9, "centre_eV": null, "lower_mark_eV": null, "upper_mark_eV": -1.3}, "Te 5s": {"electrons_per_atom": 1.9, "centre_eV": -11.02, "lower_mark_eV": -12.4, "upper_mark_eV": -6.9}, "Te 5p": {"electrons_per_atom": 4.2, "centre_eV": -2.61, "lower_mark_eV": -5.2, "upper_mark_eV": -0.6}}, "states_at_the_fermi_level_per_eV_per_atom": 0.5, "mean_states_per_eV_per_atom_in_ranges_from_the_fermi_level": {"−1.5 to 0 eV": 0.75, "−0.3 to 0 eV": 0.63, "0 to 0.3 eV": 0.32, "0 to 1.5 eV": 0.31}, "shares_at_the_fermi_level_percent": {"Te 5p": 80, "Cr 3d": 8, "Sb 5s": 4, "Sb 5p": 4, "Te 5s": 1, "the rest": 3}, "states_at_the_fermi_level_per_eV_per_atom_of_its_element": {"Cr 3d": 0.26, "Sb 5s": 0.11, "Sb 5p": 0.11, "Te 5s": 0.011, "Te 5p": 0.61}}, "ground_state": {"method": "r²SCAN+rVV10", "program": "our DFT code", "energy_above_hull_meV_per_atom": 41, "magnetic_order": "antiferromagnetic"}, "notes_on_the_results": {"notes": ["Part of Sb 5p lies far down, among the s bands, which pull its lower mark down to −10.4 eV, and can pull its centre too, which comes out at −4.15 eV, so neither is given as a value.", "Within 1.5 eV of the Fermi level the density of states, per eV and atom and averaged over about 0.1 eV, is highest (1.21) at the lower end of that range. Within 1.5 eV of the Fermi level it is lowest (0.023) at +1.15 eV."]}, "run_times": {"this_property": ["Our DFT code, r²SCAN+rVV10 single point with density of states (12 atoms, 135 k-points, 864-point k-mesh for the density of states, spin-polarised): 81 s on 16 vCPUs (AMD EPYC)."]}}